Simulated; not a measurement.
{"formula": "Mg2TaN3", "space_group": "C2/c", "property": "dielectric response", "method": {"name": "r²SCAN perturbation theory, at 0 K", "program": "dft", "known_error": "In our tests against measurements, in r²SCAN, electronic permittivities over 5, in transition metals' compounds, were typically 16% too high (12 crystals), and static ones from 20 to 40 were 16% off (20, mostly measured at room temperature)."}, "notes": ["The indices and the reflectance, at normal incidence, hold well below the gap and above the vibrations, and the polarisability is by Clausius and Mossotti's relation. A single permittivity is a mean over directions, and the single index and the reflectance follow from the mean electronic permittivity. The principal indices are listed lowest first, and the birefringence is their spread.", "Tensors have x along a and y in the plane of a and b, and a Born tensor is that of the atom at its site's listed position, with a row for each direction of the field. An element's sites are numbered in the structure's order.", "The listed frequencies are harmonic, at Γ and transverse, with each degenerate set given once. Stability away from Γ wasn't calculated.", "The values leave out spin–orbit coupling.", "The remaining notes are on the crystal's structure and ground state.", "The gap in r²SCAN is typically 20 to 30% too narrow, by our tests."], "caution": "Some of these results are doubtful; see the notes after them.", "values": {"static_permittivity": 21.9, "electronic_permittivity": 5.58, "ionic_permittivity": 16.4, "refractive_index": 2.36, "principal_refractive_indices": [2.212, 2.285, 2.573], "birefringence": 0.361, "reflectance_below_the_gap": 0.164, "electronic_polarisability_Å3_per_formula_unit": 10.6, "static_permittivity_tensor": [[31.2, 0, -17.7], [0, 9.75, 0], [-17.7, 0, 24.8]], "electronic_permittivity_tensor": [[5.54, 0, -0.84], [0, 5.22, 0], [-0.84, 0, 5.97]], "born_charges_e": [{"site": "Mg", "mean": 2.05, "tensor": [[2.33, -0.38, 0.05], [-0.33, 2.01, 0.57], [0.1, -0.15, 1.81]]}, {"site": "Ta", "mean": 4.7, "tensor": [[4.63, 0, -1.84], [0, 3.74, 0], [-1.99, 0, 5.72]]}, {"site": "N1", "mean": -2.73, "tensor": [[-2.39, 0, 0.14], [0, -4.08, 0], [0.46, 0, -1.7]]}, {"site": "N2", "mean": -3.04, "tensor": [[-3.45, 0.05, 0.8], [0.05, -1.84, 0.69], [0.67, 1.13, -3.82]]}], "infrared_active_frequencies_cm-1": [145, 246, 258, 311, 336, 355, 363, 390, 493, 499, 517, 546, 577, 677, 802], "permittivity_that_each_adds": [6.26, 0.02, 0.07, 6.39, 0.05, 0.16, 0.5, 0.32, 0.33, 0.03, 0.09, 0.72, 0.71, 0.66, 0.04], "other_optical_frequencies_cm-1": [118, 176, 228, 261, 302, 318, 336, 364, 375, 389, 431, 518, 537, 548, 613, 664, 674, 813], "highest_polar_longitudinal_frequency_cm-1": 854}, "structure": {"cell": {"a": 9.463, "b": 6.16, "c": 5.681, "beta": 117.45}, "sites": [["Mg", "8f", 0.1642, 0.08, 0.0759], ["Ta", "4e", 0, 0.4109, 0.25], ["N", "4e", 0, 0.0994, 0.25], ["N", "8f", 0.156, 0.431, 0.0748]], "relaxed_in": "r²SCAN", "starting_structure": "a guess, made by putting other elements into another crystal's structure, and relaxing or resizing it with learned potentials"}, "ground_state": {"method": "r²SCAN", "program": "dft", "energy_above_hull_meV_per_atom": 0, "magnetic_order": "none"}, "notes_on_the_results": {"notes": ["The k-mesh may be coarse for the vibrations. It wasn't refined further, since a small error in their forces would change the static permittivity by under 4%.", "Of the 16.4 that the ions add to the mean permittivity, 6.39 comes from the vibration at 311 cm⁻¹ (kinetic energy 68% N and 31% Mg) and 6.26 from that at 145 cm⁻¹ (49% Mg, 28% Ta and 23% N). The polar vibrations' mean frequency, weighted by what each adds and taken over inverse squares, is 207 cm⁻¹.", "The lowest optical vibration's kinetic energy is 94% Ta, and the highest one's 98% N.", "The structure's symmetry forbids piezoelectricity."]}, "run_times": {"this_property": ["r²SCAN DFPT Γ-point phonons, permittivity and Born charges with their ground state (12 atoms, 105 k-points, further k-points of its own for the field's response): 19 s on 16 vCPUs (AMD EPYC)."]}}